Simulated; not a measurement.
{"formula": "GdOF", "space_group": "R-3m", "property": "relaxed structure and formation energy", "method": {"name": "r²SCAN", "program": "dft", "known_error": "On oxides and halides in our tests, it missed measured formation enthalpies by 0.07 eV per atom and volumes by 1% on average. Its competing phases and elements may have used one too. Put on one zero, their energies agreed within 0.13 meV per atom in nine of ten, but about one magnetic run in fifty ended in another state."}, "notes": ["A learned potential took the relaxation's first steps, and DFT finished it. No distortion of lower symmetry was looked for, except any that an order of spins or orbitals brings, so the crystal may be unstable against one.", "The hull is built from a list of measured and predicted phases of these elements, in the same method. Most of those were relaxed by a learned potential and then loosely by DFT, which in a few left the potential's cell as it was.", "The formation energy is relative to ferromagnetic hcp Gd, O₂ molecules and F₂ molecules.", "The gap in r²SCAN is typically 20 to 30% too narrow, by our tests.", "r²SCAN can choose the wrong magnetic order, or give one to a crystal that really has none."], "values": {"formation_energy_eV_per_atom": -4.108, "energy_above_hull_meV_per_atom": 0, "cohesive_energy_eV_per_atom": 6.69, "band_gap_eV": 4.88, "gap_is_direct": true, "least_direct_gap_eV": 4.88, "density_g_per_cm3": 7.7, "volume_Å3_per_atom": 13.82, "magnetic_order": "antiferromagnetic", "kind_of_order_is_decided_in_this_method": true, "net_moment_μB_per_formula_unit": 0.0, "dimensions_of_bonding": 3, "is_polar": false, "nearest_neighbours_Å": {"Gd–O": 2.3, "Gd–F": 2.47}, "neighbours": {"Gd": "4 O (3 at 2.30 and 1 at 2.31 Å) and 4 F at 2.47 Å [GdO₄F₄ cube]", "O": "4 Gd (3 at 2.30 and 1 at 2.31 Å)", "F": "4 Gd at 2.47 Å"}, "shortest_distances_of_other_pairs_Å": {"Gd–Gd": 3.64}, "lowest_mixture_of_other_formulas": [{"formula": "Gd5O4F7", "space_group": "C2", "share_of_atoms": 0.762, "formation_energy_eV_per_atom": -4.173, "structure_is_by_analogy": true}, {"formula": "Gd2O3", "space_group": "Ia-3", "share_of_atoms": 0.238, "formation_energy_eV_per_atom": -3.722, "structure_is_from": "the Materials Project"}], "energy_above_that_mixture_meV_per_atom": -43}, "measured": ["The measured enthalpy of formation is −4.148 eV per atom, at 298 K, by oxide melt solution calorimetry, taken here to be of the form with space group R-3m (Yang, thesis, 2022).", "A measured enthalpy of formation is usually for about 298 K, and from the elements in their standard states. It includes zero-point motion and the heat that the compound and its elements take up from 0 K, which a calculated formation energy leaves out.", "Measured on GdOF (phase not stated): density 7.67 g/cm³.", "Measured: formation enthalpy -1201 kJ/mol, or -4.148 eV/atom (powder, 298 K, oxide melt drop solution calorimetry).", "Measured: formation enthalpy -1201 kJ/mol (powder, 298 K, oxide melt drop solution calorimetry)."], "structure": {"cell": {"a": 3.861, "c": 19.27}, "sites": [["Gd", "6c", 0, 0, 0.2415], ["O", "6c", 0, 0, 0.1218], ["F", "6c", 0, 0, 0.3699]], "relaxed_in": "r²SCAN", "before_relaxation": {"source": "a calculated one from the Materials Project", "space_group": "R-3m", "cell": {"a": 3.861, "c": 19.259}, "sites": [["Gd", "6c", 0, 0, 0.2415], ["O", "6c", 0, 0, 0.1218], ["F", "6c", 0, 0, 0.37]]}}, "notes_on_the_results": {"notes": ["Through its 4 O and 4 F, Gd shares edges with 12 Gd.", "Another structure of this formula, one from the Materials Project in space group P4/nmm, lies 9 meV per atom above the crystal.", "The relaxed crystal is itself among the listed phases, one from the Materials Project, and the Materials Project or the COD lists a sample in its space group.", "The band gap is direct, at a point near k = (0.34, 0.33, 0.5). Here k is in the reciprocal axes of the conventional cell."]}, "run_times": {"relaxation_and_ground_state": ["r²SCAN single point, 13 runs (spin-polarised): from 6 s (6 atoms, 108 k-points) to 13 s (6 atoms, 500 k-points) on 4 vCPUs (AMD EPYC), summing to 1.9 min.", "r²SCAN relaxation (6 atoms, 108 k-points, spin-polarised, 6 steps): 11 s on 4 vCPUs (AMD EPYC).", "r²SCAN single point with band energies, 2 runs (6 atoms, 500 k-points, spin-polarised): 14 s (bands at 10 k-points) and 23 s (bands at 89 k-points) on 4 vCPUs (AMD EPYC).", "Together these used 11 vCPU-minutes."]}}